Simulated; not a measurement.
{"formula": "Sc4PdZnAl2", "space_group": "R-3m", "property": "relaxed structure and formation energy", "method": {"name": "r²SCAN", "program": "dft", "known_error": "On alloys and other crystals with few anions or none in our tests, it missed measured formation enthalpies by 0.05 eV per atom and volumes by 1.5% on average. Its competing phases and elements may have used any of our builds. Put on one zero, their energies agreed within 0.13 meV per atom in nine of ten, but about one magnetic run in fifty ended in another state."}, "notes": ["A learned potential took the relaxation's first steps, and DFT finished it. No distortion of lower symmetry was looked for, except any that an order of spins or orbitals brings, so the crystal may be unstable against one.", "The hull is built from a list of measured and predicted phases of these elements, in the same method. Most of those were relaxed by a learned potential and then loosely by DFT, which in a few left the potential's cell as it was.", "In our tests the cohesive energies of 22 transition metals missed by 0.4 eV per atom on average, and a compound carries its elements' errors in proportion.", "The states at the Fermi level are averaged over about 0.1 eV.", "A label such as Sc1 counts that element's sites, in the structure's order.", "Our list of phases has no other structure of this formula, so none was compared."], "structure": {"cell": {"a": 4.75, "c": 23.229}, "sites": [["Sc", "6c", 0, 0, 0.1242], ["Sc", "6c", 0, 0, 0.3744], ["Pd", "3a", 0, 0, 0], ["Zn", "3b", 0, 0, 0.5], ["Al", "6c", 0, 0, 0.2491]], "relaxed_in": "r²SCAN", "before_relaxation": {"source": "a calculated one from the Alexandria database", "space_group": "R-3m", "cell": {"a": 4.764, "c": 23.299}, "sites": [["Sc", "6c", 0, 0, 0.1245], ["Sc", "6c", 0, 0, 0.3746], ["Pd", "3a", 0, 0, 0], ["Zn", "3b", 0, 0, 0.5], ["Al", "6c", 0, 0, 0.2493]]}}, "values": {"formation_energy_eV_per_atom": -0.551, "energy_above_hull_meV_per_atom": 35, "cohesive_energy_eV_per_atom": 4.16, "band_gap_eV": 0.0, "states_at_fermi_level_per_eV_per_atom": 0.47, "unenhanced_sommerfeld_coefficient_mJ_per_K2_per_mol_of_atoms": 1.11, "density_g_per_cm3": 4.45, "volume_Å3_per_atom": 18.91, "magnetic_order": "none", "dimensions_of_bonding": 3, "is_polar": false, "nearest_neighbours_Å": {"Sc–Pd": 2.89, "Sc–Al": 2.9, "Sc–Zn": 2.91}, "neighbours": {"Sc1": "1 Pd at 2.89 Å, 4 Al at 2.90 Å, 3 Zn at 2.91 Å and 6 Sc (3 at 3.35 and 3 at 3.38 Å)", "Sc2": "3 Pd at 2.90 Å, 4 Al (1 at 2.91 and 3 at 2.92 Å), 1 Zn at 2.92 Å and 6 Sc (3 at 3.34 and 3 at 3.35 Å)", "Pd": "8 Sc (2 at 2.89 and 6 at 2.90 Å) and 6 Al at 3.37 Å", "Zn": "8 Sc (6 at 2.91 and 2 at 2.92 Å)", "Al": "8 Sc (4 at 2.90, 1 at 2.91 and 3 at 2.92 Å), 3 Zn at 3.35 Å and 3 Pd at 3.37 Å"}, "lowest_mixture_of_other_formulas": [{"formula": "Sc11Pd4Al9", "space_group": "Cmmm", "share_of_atoms": 0.6, "formation_energy_eV_per_atom": -0.677, "structure_is_from": "Alexandria"}, {"formula": "ScZn", "space_group": "Pm-3m", "share_of_atoms": 0.25, "formation_energy_eV_per_atom": -0.407, "structure_is_from": "the Materials Project"}, {"formula": "Sc2Al", "space_group": "P6_3/mmc", "share_of_atoms": 0.075, "formation_energy_eV_per_atom": -0.376, "structure_is_from": "the Materials Project"}, {"formula": "Sc2Pd", "space_group": "Fd-3m", "share_of_atoms": 0.075, "formation_energy_eV_per_atom": -0.662, "structure_is_from": "the Materials Project"}], "energy_above_that_mixture_meV_per_atom": 35}, "notes_on_the_results": {"notes": ["The formation energy is relative to hcp Sc (ferromagnetic in r²SCAN, unlike the real metal; the moments lower that metal by about 40 meV per Sc atom), fcc Pd (ferromagnetic in r²SCAN, unlike the real metal; the moments lower that metal by about 10 meV per Pd atom), hcp Zn and fcc Al.", "No lower state came from starting with parallel spins."]}, "run_times": {"relaxation_and_ground_state": ["The learned potential PET-MAD, first guess at the structure, which DFT may not use (8 atoms): 12 s on 4 vCPUs (AMD EPYC).", "r²SCAN single point, 5 runs (8 atoms): from 9 s (64 k-points, spin-polarised) to 17 s (784 k-points) on 4 vCPUs (AMD EPYC), summing to 60 s.", "r²SCAN relaxation (8 atoms, 256 k-points, 5 steps): 18 s on 4 vCPUs (AMD EPYC).", "r²SCAN single point with band energies (8 atoms, 338 k-points, bands at 154 k-points): 9 s on 16 vCPUs (AMD EPYC).", "Together these used 8.4 vCPU-minutes."]}}